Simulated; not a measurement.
{"formula": "Y2NiFeO6", "space_group": "P2_1/c", "property": "electric field gradients and quadrupole couplings", "method": {"name": "r²SCAN+U (U = 2.4 eV on Ni and 2.5 eV on Fe)", "program": "our DFT code", "known_error": "In our tests on 74 crystals, none a known magnet or with a U, 83 quadrupole couplings lay typically 10% from the measured ones, but small ones can be far off, and in four salts with nearly degenerate d orbitals Fe's Mössbauer splittings were mostly 1.6 to 3 times too large."}, "notes": ["The gradients are for atoms at rest. Vzz is the tensor's principal value of largest size. A coupling is the size of eQVzz/h, for the isotope's tabulated quadrupole moment Q (Stone, IAEA, INDC(NDS)-0833, 2021). A site's number counts its element's sites in the structure's order.", "The gradient at Ni is less sure than the known error says. In our repeats of gradients over 0.3 × 10²¹ V/m² that passed our other checks, our DFT code's and VASP's sizes differed by over a quarter at 17 of 48 sites of Ni and 12 of 44 of Ir, against 4% of all others.", "The gradients are those of the magnetic state, whose order, uneven filling of the orbitals or slight distortion can give a site a gradient or an asymmetry that the structure's symmetry forbids. Where it makes a site's atoms differ, the largest is given. An NQR line leaves out the hyperfine field of that order, which would split it.", "The remaining notes are on the crystal's structure and ground state.", "r²SCAN+U can choose the wrong magnetic order, or give one to a crystal that really has none."], "caution": "Some of these results are doubtful; see the notes after them.", "values": {"sites": {"Y": {"Vzz_1e21_V_per_m2": -6.79, "asymmetry": 0.25}, "Ni": {"Vzz_1e21_V_per_m2": 1.67, "asymmetry": 0.16, "isotope": "61Ni", "quadrupole_coupling_size_MHz": 6.55, "highest_NQR_line_MHz": 3.29}, "Fe": {"Vzz_1e21_V_per_m2": 2.27, "asymmetry": 0.45}, "O1": {"Vzz_1e21_V_per_m2": 7.3, "asymmetry": 0.25, "Vzz_axis": "at 14° to its shortest bond (to Fe)", "isotope": "17O", "quadrupole_coupling_size_MHz": 4.52, "highest_NQR_line_MHz": 1.34}, "O2": {"Vzz_1e21_V_per_m2": 7.61, "asymmetry": 0.24, "Vzz_axis": "at 16° to its shortest bond (to Ni)", "isotope": "17O", "quadrupole_coupling_size_MHz": 4.71, "highest_NQR_line_MHz": 1.4}, "O3": {"Vzz_1e21_V_per_m2": 7.99, "asymmetry": 0.15, "Vzz_axis": "at 18° to its shortest bond (to Fe)", "isotope": "17O", "quadrupole_coupling_size_MHz": 4.95, "highest_NQR_line_MHz": 1.48}}}, "structure": {"cell": {"a": 5.231, "b": 5.605, "c": 9.116, "beta": 124.65}, "sites": [["Y", "4e", 0.23, 0.075, 0.7498], ["Ni", "2a", 0, 0, 0], ["Fe", "2d", 0.5, 0, 0.5], ["O", "4e", 0.1447, 0.1886, 0.4472], ["O", "4e", 0.2534, 0.6961, 0.4447], ["O", "4e", 0.3589, 0.0338, 0.252]], "relaxed_in": "r²SCAN+U (U = 2.4 eV on Ni and 2.5 eV on Fe)", "starting_structure": "a calculated one from the Alexandria database"}, "ground_state": {"method": "r²SCAN+U", "program": "our DFT code", "energy_above_hull_meV_per_atom": 12, "magnetic_order": "ferromagnetic"}, "notes_on_the_results": {"notes": ["By Löwdin's projections, O1's p orbital along the axis of Vzz holds 1.60 electrons, and the two across it 1.74 each on average; O2's p orbital along the axis of Vzz holds 1.60 electrons, and the two across it 1.74 each on average; O3's p orbital along the axis of Vzz holds 1.59 electrons, and the two across it 1.74 each on average. These counts move charge from anions to cations, so they compare only between sites with like neighbours, and to about 0.03 electron. In our tests an imbalance of under 0.2 electron followed the gradient poorly.", "At Y, Ni and Fe, a coarser mesh of k-points may change the gradient by up to a quarter, or by 0.04 × 10²¹ V/m² where it is small.", "The remaining notes are on the crystal's structure and ground state.", "The electrons with a U may settle in several states, and this is the lowest that a search found in this cell.", "The crystal comes out as a metal with its U, which suits insulators: a U favours moments, and an order of charges or orbitals that would open a gap can be missed."]}, "run_times": {"this_property": ["Our DFT code, r²SCAN+U single point with electric field gradients, 2 runs (20 atoms, spin-polarised): 75 s (420 k-points) and 2.4 min (840 k-points) on 16 vCPUs (AMD EPYC).", "Our DFT code, r²SCAN+U single point (20 atoms, 512 k-points, spin-polarised): 2.1 min on 16 vCPUs (AMD EPYC).", "Together these used 92 vCPU-minutes."]}}